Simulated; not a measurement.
{"formula": "RuGa2", "space_group": "Fddd", "property": "orbital make-up of the electronic states", "method": {"name": "r²SCAN, with Löwdin's projections of the states", "program": "our DFT code", "known_error": "In our tests on 61 crystals, our DFT code and VASP agreed within 0.05 eV on a centre and 1 point on a share nine times in ten, but another choice of orbitals often changes a share by 10 to 60% of itself, and typically moves a centre by 0.1 eV, or by 0.3 for an early metal's d and 0.7 for a metal's p."}, "notes": ["Our DFT code projects the states on free atoms' orbitals, made orthogonal by Löwdin's method, and our own script averages over energy, so counts and shares are approximate.", "A shell's centre is the mean energy of the middle 80% of its filled states, over all its element's atoms, and its marks are the means around their 10% and 90% points. Its count includes its share of the bonds, so a formally empty shell has one too.", "Energies are from the valence-band top, and states are counted down to −12 eV, or −17 for Ga 4s and Ga 4p. A shell may have gaps between its marks, so its centre is a mean and needn't be a level. Weight in a distant band can pull a mark far out, and the centre too.", "The shares of the highest filled and the lowest empty state are means over any states that are degenerate with them. Those within 0.3 eV can differ, since a flatter band nearby can outweigh that state.", "The rest of the states lies in shells that aren't named, such as most elements' outer s, or in no orbital, as between the atoms. Most metals' empty p shells aren't projected on, so their neighbours' counts and shares take in part of that weight.", "The remaining notes are on the crystal's structure and ground state.", "In an intermetallic compound, boride, carbide or silicide of a transition metal, the gap in r²SCAN can be too wide as well as too narrow."], "values": {"filled_shells": {"Ru 4d": {"electrons_per_atom": 7.5, "centre_eV": -2.64, "lower_mark_eV": -5.3, "upper_mark_eV": -1.1}, "Ga 4s": {"electrons_per_atom": 1.0, "centre_eV": -7.26, "lower_mark_eV": -10.9, "upper_mark_eV": -2.8}, "Ga 4p": {"electrons_per_atom": 2.0, "centre_eV": -4.62, "lower_mark_eV": -9.5, "upper_mark_eV": -1.5}}, "shares_within_0.3_eV_of_the_valence_band_top_percent": {"Ga 4p": 89, "Ru 4d": 5, "Ga 4s": 2, "the rest": 4}, "shares_within_0.3_eV_of_the_conduction_band_bottom_percent": {"Ru 4d": 76, "Ga 4p": 19, "Ga 4s": 3, "the rest": 2}, "shares_of_the_highest_filled_state_percent": {"Ga 4p": 96, "the rest": 4}, "shares_of_the_lowest_empty_state_percent": {"Ru 4d": 83, "Ga 4p": 14, "Ga 4s": 1, "the rest": 2}}, "structure": {"origin_choice": 2, "cell": {"a": 4.727, "b": 8.186, "c": 8.681}, "sites": [["Ru", "8a", 0.125, 0.125, 0.125], ["Ga", "16f", 0.125, 0.4554, 0.125]], "relaxed_in": "r²SCAN", "starting_structure": "a calculated one from the Materials Project"}, "ground_state": {"method": "r²SCAN", "program": "our DFT code", "energy_above_hull_meV_per_atom": 0, "magnetic_order": "none"}, "run_times": {"this_property": ["Our DFT code, r²SCAN single point with density of states (6 atoms, 8×8×8 k-mesh, 15×15×15 k-mesh for the density of states): 9 s on 16 vCPUs (AMD EPYC)."]}}